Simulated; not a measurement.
{"formula": "CuVTe2", "space_group": "P2_1/m", "property": "band gap", "method": {"name": "HSE06, without phonons or spin–orbit coupling", "program": "dft", "known_error": "In our tests HSE06 left no gap in two magnets that are measured to have one of about 1 eV or more."}, "notes": ["The calculation keeps the crystal's symmetry, so it could miss a gap that needs orbitals or charges to order, or atoms to pair.", "The remaining notes are on the crystal's structure and ground state.", "r²SCAN can give a metal moments that are too large, or that the real one lacks, and can choose the wrong order."], "caution": "The crystal's structure or ground state is in some doubt; see the notes after the results.", "values": {"band_gap_eV": 0.0}, "structure": {"cell": {"a": 6.804, "b": 4.039, "c": 7.08, "beta": 108.71}, "sites": [["Cu", "2e", 0.1029, 0.25, 0.095], ["V", "2e", 0.299, 0.25, 0.5043], ["Te", "2e", 0.5067, 0.25, 0.2398], ["Te", "2e", 0.9904, 0.25, 0.7078]], "relaxed_in": "r²SCAN", "starting_structure": "a calculated one from the Alexandria database"}, "ground_state": {"method": "r²SCAN", "program": "dft", "energy_above_hull_meV_per_atom": 6, "band_gap_eV": 0.0, "band_gap_with_spin_orbit_eV": 0.0, "magnetic_order": "ferromagnetic", "kind_of_order_is_decided_in_this_method": false}, "notes_on_the_results": {"notes": ["The valence and conduction bands overlap, by at least 0.17 eV.", "It isn't counted as a half-metal in HSE06: the minority spin has a gap of 0.89 eV, but the Fermi level lies at or beyond its lower edge.", "The remaining notes are on the crystal's structure and ground state.", "The magnetic order is undecided, since the lowest states are too close to rank with confidence.", "Spin–orbit coupling takes the ground state's density of states at the Fermi level from 0.14 to 0.19 per eV per atom."]}, "run_times": {"this_property": ["HSE06 single point with band energies, 2 runs (8 atoms, 80 k-points, bands at 10 k-points, spin-polarised): 54 to 79 s each on 16 vCPUs (AMD EPYC).", "PBEsol+U single point, 2 runs (8 atoms, 18 k-points, spin-polarised): 7 to 8 s each on 4 vCPUs (AMD EPYC).", "PBEsol+U search for the lowest filling of the orbitals (8 atoms, 18 k-points, spin-polarised, light settings): 19 s on 4 vCPUs (AMD EPYC).", "Together these used 38 vCPU-minutes."]}}